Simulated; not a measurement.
{"formula": "YPdAl3", "space_group": "P2_1/m", "property": "plasma frequency and Fermi velocity", "method": {"name": "r²SCAN", "program": "The DFT code and BoltzTraP2 26.3.1", "known_error": "In our tests on 28 metals, its plasma frequencies missed the measured ones by 13% in the median and were mostly too high, most of all in the magnets Fe and FeSn, at 1.7 and 2.6 times the measured."}, "notes": ["BoltzTraP2 interpolated the bands from 784 irreducible k-points. The sums over the Fermi surface are at 300 K, without spin–orbit coupling. The plasma frequency is Drude's, unscreened. All electrons are taken to have one mean free path λ, which isn't calculated. Correlations that make electrons heavier are left out."], "caution": "The crystal's structure or ground state is in some doubt; see the notes after the results.", "values": {"plasma_frequency_eV": 4.5, "rms_fermi_velocity_1e5_m_per_s": 6.3, "resistivity_times_mean_free_path_1e-16_ohm_m2": 15.8, "lowest_plasma_frequency_eV": 3.02, "highest_plasma_frequency_eV": 5.98, "resistivity_times_mean_free_path_along_best_axis_1e-16_ohm_m2": 9.08, "resistivity_times_mean_free_path_along_worst_axis_1e-16_ohm_m2": 32.0}, "structure": {"cell": {"a": 6.768, "b": 4.173, "c": 6.846, "beta": 105.09}, "sites": [["Y", "2e", 0.193, 0.25, 0.1735], ["Pd", "2e", 0.4525, 0.25, 0.7377], ["Al", "2e", 0.076, 0.25, 0.6453], ["Al", "2e", 0.6609, 0.25, 0.4833], ["Al", "2e", 0.6751, 0.25, 0.0986]], "relaxed_in": "r²SCAN", "starting_structure": "a calculated one from the Alexandria database"}, "ground_state": {"method": "r²SCAN", "program": "dft", "energy_above_hull_meV_per_atom": 56, "magnetic_order": "none"}, "notes_on_the_results": {"notes": ["The plasma frequency is 5.98 eV along b, 3.99 at 11° from [101] and 3.02 at 11° from [10−1], with a root mean square of 4.50. On their own k-mesh, these sums have 0.37 states per eV and atom at the Fermi level.", "The resistivity times λ is 9.08 × 10⁻¹⁶ Ω m² along b, 20.8 at 15° from [101] and 32.0 at 14° from [10−1], with a harmonic mean of 15.8.", "The remaining notes are on the crystal's structure and ground state.", "Another structure of this formula, one built by analogy with a form of YNiAl₃, in space group Pnma, lies 13 meV per atom below the crystal."]}, "run_times": {"this_property": ["r²SCAN single point with band energies, 5 runs (10 atoms, 240 k-points): from 10 s (bands at 113 k-points) to 15 s (bands at 784 k-points) on 16 vCPUs, summing to 62 s.", "BoltzTraP2, band interpolation and Boltzmann transport, 3 runs (10 atoms, 6 bands): from 5 s (113 irreducible k-points) to 8 s (784 irreducible k-points) on 4 vCPUs (AMD EPYC), summing to 18 s.", "Together these used 18 vCPU-minutes."]}}